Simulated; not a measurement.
{"material": "amorphous Si₀.₉Al₀.₁O₁.₄₂N₀.₃₅ on 4H-SiC", "family": "amorphous insulators on GaN and silicon carbide", "design": {"channel": "4H-SiC", "host": "Si", "guest": "Al", "share": 0.1, "nitrogen": 0.2}, "what": "one periodic stack of amorphous Si₀.₉Al₀.₁O₁.₄₂N₀.₃₅ and 4H-SiC(0001), with two interfaces", "formula": "Al4C120H24N16O66Si156", "method": "Quenched from the melt with the learned potential PET-MAD, and partly relaxed in r²SCAN with the channel's inner planes held. The barriers use this stack's line-up, HSE06 edges for the channel, and dielectric-dependent PBE0 edges for the vibrating glass. The channel is two mirrored halves, whose backs are capped with hydrogen and face each other across a gap.", "check_against_measurements": {"summary": "Barriers for holes were compared with 18 photoemission values from three groups, mostly of simple oxides on GaN. A change of insulator within one group's values was 0.63 eV off, against 1.03 eV for predicting no change, but among the metal oxides alone it was hardly better than predicting no change. Barriers for electrons failed the same check (1.6 eV off, no better than no change), and oxynitrides, the interface's own dipole and the other properties are unchecked.", "properties": {"barrier for holes": {"bar": "missed, with an error in a change of 0.63 eV, where 0.5 was allowed and predicting no change gives 1.03", "least_change_taken_as_resolved": "0.65 eV"}}, "failed": {"barrier for electrons": "an error in a change of 1.63 eV, against a bar of 0.50 and 1.60 for predicting no change"}}, "known_limit": "Against 12 measured cases on GaN and SiC, ten of this method's conduction edges were within about 0.8 eV, as often high as low. MgO's was about 3 eV too low, and that of an oxide of Al and Ti 1.5 eV too high. So a change in the barrier for electrons between insulators was no better than predicting none.", "caveats": ["By our own rule, a cell is partly crystallised if its cations' strongest Bragg peak is over half a perfect crystal's. Glassy ones have 0.15 to 0.4 of it, and some lie between.", "The hybrid's gaps of these glasses can miss those of real films by about 2 eV either way. Silica's is 9.9 eV against a measured 8.9 (Afanas'ev and Stesmans, 2000), and MgO's barriers on GaN are 2.3 eV for holes and 0.1 for electrons, against a measured 1.2 and 2.8 (Supardan and colleagues, 2019)."], "against_photoemission": "This very pair wasn't compared. In the check's SiO₂ on 4H-SiC, the insulator's conduction edge over the channel's valence edge is 0.13 eV above one group's measured value, and the barrier for holes is 0.88 eV above one group's measured value. Nitrogen moves the valence edge, and this design may miss by another amount.", "quench_ps": 13.8, "partly_crystallised": false, "strongest_bragg_peak_of_the_cations": 0.214, "barriers_ev": {"electrons": 3.425, "holes": 0.65}, "r2scan_gap_at_one_k_point_ev": 1.086, "largest_force_left_ev_angstrom": 0.092, "structure_from_learned_potential": {"lattice_angstrom": [[9.228, 5.328, 0.0], [-9.228, 5.328, 0.0], [0.0, 0.0, 45.914]], "sites_fractional": [["Si", 0.984, 0.4866, 0.5987], ["Si", 0.1646, 0.838, 0.5971], ["Si", 0.9951, 0.9964, 0.5936], ["Si", 0.1744, 0.3304, 0.5973], ["Si", 0.3323, 0.6712, 0.6004], ["Si", 0.3275, 0.1616, 0.5953], ["Si", 0.507, 0.5048, 0.5974], ["Si", 0.6639, 0.8372, 0.5942], ["Si", 0.5005, 0.0033, 0.5953], ["Si", 0.6575, 0.3329, 0.598], ["Si", 0.8417, 0.6704, 0.5978], ["Si", 0.8391, 0.1731, 0.5966], ["C", 0.1599, 0.6627, 0.587], ["C", 0.3332, 0.999, 0.5825], ["C", 0.163, 0.163, 0.5817], ["C", 0.3371, 0.5057, 0.5856], ["C", 0.4954, 0.8321, 0.583], ["C", 0.4942, 0.333, 0.5828], ["C", 0.6726, 0.6727, 0.5842], ["C", 0.83, 0.0025, 0.5819], ["C", 0.6692, 0.1715, 0.584], ["C", 0.8271, 0.4983, 0.5836], ["C", 0.0001, 0.8336, 0.5816], ["C", 0.0065, 0.3354, 0.5837], ["Si", 0.1651, 0.6652, 0.5433], ["Si", 0.3331, 0.9997, 0.5416], ["Si", 0.1661, 0.1662, 0.5412], ["Si", 0.334, 0.5015, 0.5429], ["Si", 0.4985, 0.8323, 0.5417], ["Si", 0.499, 0.3334, 0.542], ["Si", 0.6682, 0.6676, 0.5422], ["Si", 0.8325, 0.0007, 0.5411], ["Si", 0.6674, 0.1682, 0.5423], ["Si", 0.8321, 0.4997, 0.5424], ["Si", 1.0, 0.8329, 0.5413], ["Si", 0.0015, 0.334, 0.5422], ["C", 0.1667, 0.5, 0.5284], ["C", 0.3333, 0.8333, 0.5284], ["C", 0.1667, 1.0, 0.5284], ["C", 0.3333, 0.3333, 0.5284], ["C", 0.5, 0.6667, 0.5284], ["C", 0.5, 0.1667, 0.5284], ["C", 0.6667, 0.5, 0.5284], ["C", 0.8333, 0.8333, 0.5284], ["C", 0.6667, 1.0, 0.5284], ["C", 0.8333, 0.3333, 0.5284], ["C", 0.0, 0.6667, 0.5284], ["C", 0.0, 0.1667, 0.5284], ["Si", 0.1667, 0.5, 0.4872], ["Si", 0.3333, 0.8333, 0.4872], ["Si", 0.1667, 1.0, 0.4872], ["Si", 0.3333, 0.3333, 0.4872], ["Si", 0.5, 0.6667, 0.4872], ["Si", 0.5, 0.1667, 0.4872], ["Si", 0.6667, 0.5, 0.4872], ["Si", 0.8333, 0.8333, 0.4872], ["Si", 0.6667, 1.0, 0.4872], ["Si", 0.8333, 0.3333, 0.4872], ["Si", 0.0, 0.6667, 0.4872], ["Si", 0.0, 0.1667, 0.4872], ["C", 0.1667, 0.6667, 0.4734], ["C", 0.3333, 0.0, 0.4734], ["C", 0.1667, 0.1667, 0.4734], ["C", 0.3333, 0.5, 0.4734], ["C", 0.5, 0.8333, 0.4734], ["C", 0.5, 0.3333, 0.4734], ["C", 0.6667, 0.6667, 0.4734], ["C", 0.8333, 0.0, 0.4734], ["C", 0.6667, 0.1667, 0.4734], ["C", 0.8333, 0.5, 0.4734], ["C", 0.0, 0.8333, 0.4734], ["C", 0.0, 0.3333, 0.4734], ["Si", 0.1667, 0.6667, 0.4323], ["Si", 0.3333, 0.0, 0.4323], ["Si", 0.1667, 0.1667, 0.4323], ["Si", 0.3333, 0.5, 0.4323], ["Si", 0.5, 0.8333, 0.4323], ["Si", 0.5, 0.3333, 0.4323], ["Si", 0.6667, 0.6667, 0.4323], ["Si", 0.8333, 0.0, 0.4323], ["Si", 0.6667, 0.1667, 0.4323], ["Si", 0.8333, 0.5, 0.4323], ["Si", 0.0, 0.8333, 0.4323], ["Si", 0.0, 0.3333, 0.4323], ["C", 1.0, 0.5, 0.4188], ["C", 0.1667, 0.8333, 0.4188], ["C", 0.0, 0.0, 0.4188], ["C", 0.1667, 0.3333, 0.4188], ["C", 0.3333, 0.6667, 0.4188], ["C", 0.3333, 0.1667, 0.4188], ["C", 0.5, 0.5, 0.4188], ["C", 0.6667, 0.8333, 0.4188], ["C", 0.5, 1.0, 0.4188], ["C", 0.6667, 0.3333, 0.4188], ["C", 0.8333, 0.6667, 0.4188], ["C", 0.8333, 0.1667, 0.4188], ["Si", 1.0, 0.5, 0.3775], ["Si", 0.1667, 0.8333, 0.3775], ["Si", 0.0, 0.0, 0.3775], ["Si", 0.1667, 0.3333, 0.3775], ["Si", 0.3333, 0.6667, 0.3775], ["Si", 0.3333, 0.1667, 0.3775], ["Si", 0.5, 0.5, 0.3775], ["Si", 0.6667, 0.8333, 0.3775], ["Si", 0.5, 1.0, 0.3775], ["Si", 0.6667, 0.3333, 0.3775], ["Si", 0.8333, 0.6667, 0.3775], ["Si", 0.8333, 0.1667, 0.3775], ["C", 0.1667, 0.6667, 0.3638], ["C", 0.3333, 0.0, 0.3638], ["C", 0.1667, 0.1667, 0.3638], ["C", 0.3333, 0.5, 0.3638], ["C", 0.5, 0.8333, 0.3638], ["C", 0.5, 0.3333, 0.3638], ["C", 0.6667, 0.6667, 0.3638], ["C", 0.8333, 0.0, 0.3638], ["C", 0.6667, 0.1667, 0.3638], ["C", 0.8333, 0.5, 0.3638], ["C", 0.0, 0.8333, 0.3638], ["C", 0.0, 0.3333, 0.3638], ["H", 0.1667, 0.6667, 0.3405], ["H", 0.3333, 0.0, 0.3405], ["H", 0.1667, 0.1667, 0.3405], ["H", 0.3333, 0.5, 0.3405], ["H", 0.5, 0.8333, 0.3405], ["H", 0.5, 0.3333, 0.3405], ["H", 0.6667, 0.6667, 0.3405], ["H", 0.8333, 0.0, 0.3405], ["H", 0.6667, 0.1667, 0.3405], ["H", 0.8333, 0.5, 0.3405], ["H", 0.0, 0.8333, 0.3405], ["H", 0.0, 0.3333, 0.3405], ["Si", 0.0045, 0.5035, 0.0023], ["Si", 0.1675, 0.8277, 0.9996], ["Si", 0.0001, 0.996, 0.9996], ["Si", 0.1679, 0.3388, 0.9983], ["Si", 0.3385, 0.6699, 0.0028], ["Si", 0.3311, 0.1765, 0.9963], ["Si", 0.5041, 0.5049, 0.0016], ["Si", 0.6672, 0.8344, 0.0029], ["Si", 0.5058, 0.0077, 0.9991], ["Si", 0.6705, 0.3398, 0.0005], ["Si", 0.8366, 0.6687, 0.9991], ["Si", 0.833, 0.1688, 0.0003], ["C", 0.1709, 0.6676, 0.0154], ["C", 0.3337, 0.0051, 0.0098], ["C", 0.1647, 0.1693, 0.0116], ["C", 0.3346, 0.4998, 0.0147], ["C", 0.502, 0.8398, 0.0147], ["C", 0.4995, 0.3346, 0.0126], ["C", 0.6713, 0.6686, 0.0148], ["C", 0.8359, 0.0022, 0.0133], ["C", 0.6688, 0.1716, 0.014], ["C", 0.8374, 0.5043, 0.0138], ["C", 0.0027, 0.8327, 0.0136], ["C", 0.0013, 0.3343, 0.0132], ["Si", 0.1673, 0.667, 0.0558], ["Si", 0.3334, 0.0016, 0.0536], ["Si", 0.1666, 0.1674, 0.0541], ["Si", 0.3331, 0.4992, 0.0554], ["Si", 0.5001, 0.8348, 0.0555], ["Si", 0.4991, 0.3328, 0.0545], ["Si", 0.6678, 0.6667, 0.0555], ["Si", 0.8341, 0.0005, 0.0549], ["Si", 0.6669, 0.1674, 0.055], ["Si", 0.8341, 0.5011, 0.0551], ["Si", 0.0003, 0.8329, 0.0547], ["Si", 0.0005, 0.3333, 0.0549], ["C", 0.1667, 0.5, 0.0684], ["C", 0.3333, 0.8333, 0.0684], ["C", 0.1667, 1.0, 0.0684], ["C", 0.3333, 0.3333, 0.0684], ["C", 0.5, 0.6667, 0.0684], ["C", 0.5, 0.1667, 0.0684], ["C", 0.6667, 0.5, 0.0684], ["C", 0.8333, 0.8333, 0.0684], ["C", 0.6667, 1.0, 0.0684], ["C", 0.8333, 0.3333, 0.0684], ["C", 0.0, 0.6667, 0.0684], ["C", 0.0, 0.1667, 0.0684], ["Si", 0.1667, 0.5, 0.1097], ["Si", 0.3333, 0.8333, 0.1097], ["Si", 0.1667, 1.0, 0.1097], ["Si", 0.3333, 0.3333, 0.1097], ["Si", 0.5, 0.6667, 0.1097], ["Si", 0.5, 0.1667, 0.1097], ["Si", 0.6667, 0.5, 0.1097], ["Si", 0.8333, 0.8333, 0.1097], ["Si", 0.6667, 1.0, 0.1097], ["Si", 0.8333, 0.3333, 0.1097], ["Si", 0.0, 0.6667, 0.1097], ["Si", 0.0, 0.1667, 0.1097], ["C", 0.1667, 0.6667, 0.1234], ["C", 0.3333, 0.0, 0.1234], ["C", 0.1667, 0.1667, 0.1234], ["C", 0.3333, 0.5, 0.1234], ["C", 0.5, 0.8333, 0.1234], ["C", 0.5, 0.3333, 0.1234], ["C", 0.6667, 0.6667, 0.1234], ["C", 0.8333, 0.0, 0.1234], ["C", 0.6667, 0.1667, 0.1234], ["C", 0.8333, 0.5, 0.1234], ["C", 0.0, 0.8333, 0.1234], ["C", 0.0, 0.3333, 0.1234], ["Si", 0.1667, 0.6667, 0.1645], ["Si", 0.3333, 0.0, 0.1645], ["Si", 0.1667, 0.1667, 0.1645], ["Si", 0.3333, 0.5, 0.1645], ["Si", 0.5, 0.8333, 0.1645], ["Si", 0.5, 0.3333, 0.1645], ["Si", 0.6667, 0.6667, 0.1645], ["Si", 0.8333, 0.0, 0.1645], ["Si", 0.6667, 0.1667, 0.1645], ["Si", 0.8333, 0.5, 0.1645], ["Si", 0.0, 0.8333, 0.1645], ["Si", 0.0, 0.3333, 0.1645], ["C", 1.0, 0.5, 0.1781], ["C", 0.1667, 0.8333, 0.1781], ["C", 0.0, 0.0, 0.1781], ["C", 0.1667, 0.3333, 0.1781], ["C", 0.3333, 0.6667, 0.1781], ["C", 0.3333, 0.1667, 0.1781], ["C", 0.5, 0.5, 0.1781], ["C", 0.6667, 0.8333, 0.1781], ["C", 0.5, 1.0, 0.1781], ["C", 0.6667, 0.3333, 0.1781], ["C", 0.8333, 0.6667, 0.1781], ["C", 0.8333, 0.1667, 0.1781], ["Si", 1.0, 0.5, 0.2194], ["Si", 0.1667, 0.8333, 0.2194], ["Si", 0.0, 0.0, 0.2194], ["Si", 0.1667, 0.3333, 0.2194], ["Si", 0.3333, 0.6667, 0.2194], ["Si", 0.3333, 0.1667, 0.2194], ["Si", 0.5, 0.5, 0.2194], ["Si", 0.6667, 0.8333, 0.2194], ["Si", 0.5, 1.0, 0.2194], ["Si", 0.6667, 0.3333, 0.2194], ["Si", 0.8333, 0.6667, 0.2194], ["Si", 0.8333, 0.1667, 0.2194], ["C", 0.1667, 0.6667, 0.2331], ["C", 0.3333, 0.0, 0.2331], ["C", 0.1667, 0.1667, 0.2331], ["C", 0.3333, 0.5, 0.2331], ["C", 0.5, 0.8333, 0.2331], ["C", 0.5, 0.3333, 0.2331], ["C", 0.6667, 0.6667, 0.2331], ["C", 0.8333, 0.0, 0.2331], ["C", 0.6667, 0.1667, 0.2331], ["C", 0.8333, 0.5, 0.2331], ["C", 0.0, 0.8333, 0.2331], ["C", 0.0, 0.3333, 0.2331], ["H", 0.1667, 0.6667, 0.2564], ["H", 0.3333, 0.0, 0.2564], ["H", 0.1667, 0.1667, 0.2564], ["H", 0.3333, 0.5, 0.2564], ["H", 0.5, 0.8333, 0.2564], ["H", 0.5, 0.3333, 0.2564], ["H", 0.6667, 0.6667, 0.2564], ["H", 0.8333, 0.0, 0.2564], ["H", 0.6667, 0.1667, 0.2564], ["H", 0.8333, 0.5, 0.2564], ["H", 0.0, 0.8333, 0.2564], ["H", 0.0, 0.3333, 0.2564], ["O", 0.0764, 0.8253, 0.8228], ["O", 0.924, 0.431, 0.6323], ["Si", 0.4066, 0.4198, 0.7463], ["O", 0.6748, 0.9864, 0.9208], ["N", 0.0016, 0.8381, 0.6846], ["Si", 0.4389, 0.1924, 0.8487], ["Si", 0.4444, 0.3579, 0.8045], ["O", 0.5061, 0.7013, 0.8363], ["O", 0.1418, 0.1406, 0.6776], ["O", 0.3314, 0.0354, 0.8356], ["Si", 0.9316, 0.835, 0.9415], ["N", 0.5638, 0.9382, 0.6837], ["O", 0.8245, 0.8493, 0.9195], ["O", 0.5982, 0.395, 0.9099], ["Si", 0.8399, 0.0046, 0.6439], ["Si", 0.2473, 0.8769, 0.8199], ["Al", 0.8275, 0.9191, 0.7984], ["Si", 0.5746, 0.416, 0.6549], ["O", 0.8199, 0.1648, 0.9646], ["O", 0.2032, 0.312, 0.6316], ["N", 0.354, 0.7051, 0.6396], ["O", 0.6444, 0.815, 0.9677], ["N", 0.2898, 0.8699, 0.7845], ["O", 0.3181, 0.2103, 0.9607], ["O", 0.2401, 0.2902, 0.7527], ["O", 0.3698, 0.2744, 0.8714], ["Si", 0.505, 0.6719, 0.9535], ["N", 0.8486, 0.2456, 0.6908], ["Si", 0.6498, 0.7244, 0.8518], ["O", 0.9177, 0.283, 0.7593], ["O", 0.52, 0.3929, 0.7295], ["N", 0.7344, 0.0387, 0.7918], ["Si", 0.7447, 0.0559, 0.6959], ["O", 0.8099, 0.4147, 0.7291], ["Si", 0.2252, 0.9195, 0.7544], ["O", 0.9618, 0.9759, 0.6291], ["O", 0.5372, 0.7005, 0.9195], ["O", 0.5023, 0.996, 0.6307], ["O", 0.6659, 0.8719, 0.6323], ["O", 0.7011, 0.2287, 0.9209], ["O", 0.0777, 0.4314, 0.7183], ["Si", 0.9362, 0.3233, 0.6577], ["O", 0.0313, 0.5138, 0.966], ["Si", 0.0665, 0.3799, 0.8461], ["Si", 0.2509, 0.2828, 0.9378], ["Si", 0.1687, 0.1665, 0.7783], ["N", 0.5442, 0.3251, 0.8258], ["O", 0.9633, 0.3081, 0.818], ["N", 0.0427, 0.9792, 0.8665], ["O", 0.9837, 0.971, 0.7255], ["Si", 0.3503, 0.7616, 0.7708], ["O", 0.9063, 0.5438, 0.9166], ["O", 0.5132, 0.5301, 0.9656], ["Si", 0.682, 0.8503, 0.909], ["Si", 0.6795, 0.1015, 0.9433], ["O", 0.1147, 0.4381, 0.6632], ["O", 0.3489, 0.6473, 0.7935], ["O", 0.0687, 0.2579, 0.8678], ["Si", 0.4761, 0.4238, 0.89], ["O", 0.0483, 0.8154, 0.9218], ["O", 0.8753, 0.6789, 0.633], ["O", 0.371, 0.5339, 0.7301], ["O", 0.9286, 0.6782, 0.867], ["Si", 0.6727, 0.9369, 0.7601], ["Si", 0.099, 0.1341, 0.8799], ["Al", 0.4309, 0.8753, 0.7147], ["Si", 0.9648, 0.8258, 0.8474], ["O", 0.1669, 0.6182, 0.9229], ["N", 0.3465, 0.6589, 0.9652], ["N", 0.4963, 0.8478, 0.7495], ["O", 0.5202, 0.1538, 0.8752], ["O", 0.3047, 0.1404, 0.6303], ["N", 0.8633, 0.1685, 0.6343], ["O", 0.6923, 0.4856, 0.6793], ["Si", 0.0028, 0.9971, 0.6906], ["O", 0.0629, 0.7935, 0.7452], ["O", 0.2178, 0.054, 0.7678], ["O", 0.14, 0.1642, 0.9144], ["O", 0.6251, 0.3257, 0.6329], ["O", 0.7678, 0.3877, 0.872], ["O", 0.9952, 0.9724, 0.9641], ["Si", 0.2357, 0.558, 0.7251], ["O", 0.3251, 0.9488, 0.7256], ["O", 0.0305, 0.4865, 0.8663], ["O", 0.5431, 0.5187, 0.6322], ["N", 0.8454, 0.99, 0.6794], ["Si", 0.1842, 0.5295, 0.9506], ["N", 0.8025, 0.7908, 0.8309], ["Si", 0.0647, 0.6837, 0.9368], ["O", 0.5331, 0.0284, 0.9634], ["Si", 0.9051, 0.3397, 0.7266], ["O", 0.794, 0.6666, 0.7263], ["O", 0.2187, 0.6556, 0.749], ["O", 0.6796, 0.3589, 0.9656], ["Si", 0.2083, 0.6145, 0.6646], ["O", 0.7332, 0.8268, 0.7669], ["O", 0.3683, 0.4144, 0.9162], ["Si", 0.6463, 0.2787, 0.8935], ["Si", 0.02, 0.758, 0.6548], ["O", 0.237, 0.4905, 0.8393], ["O", 0.2907, 0.7684, 0.8376], ["O", 0.4133, 0.3275, 0.6698], ["Si", 0.5101, 0.8722, 0.6498], ["O", 0.5809, 0.5682, 0.8718], ["N", 0.1743, 0.3632, 0.959], ["O", 0.152, 0.8573, 0.6318], ["O", 0.0822, 0.6553, 0.6662], ["Al", 0.7008, 0.4843, 0.7174], ["Si", 0.9013, 0.1898, 0.7892], ["Si", 0.9186, 0.5332, 0.8786], ["O", 0.7429, 0.0407, 0.7305], ["Al", 0.7438, 0.494, 0.9397], ["O", 0.6829, 0.8535, 0.8748], ["Si", 0.2624, 0.2299, 0.6533], ["Si", 0.9502, 0.7993, 0.7227], ["N", 0.8436, 0.6693, 0.9608], ["Si", 0.3428, 0.6542, 0.8281], ["O", 0.1584, 0.7903, 0.9651], ["O", 0.273, 0.2526, 0.807], ["O", 0.2966, 0.6742, 0.6962], ["O", 0.4846, 0.4732, 0.7793], ["N", 0.9996, 0.0998, 0.7898]]}, "structure_after_r2scan": {"lattice_angstrom": [[9.228, 5.328, 0.0], [-9.228, 5.328, 0.0], [0.0, 0.0, 45.914]], "sites_fractional": [["Si", 0.9834, 0.4843, 0.5989], ["Si", 0.1646, 0.8361, 0.5971], ["Si", 0.9951, 0.9945, 0.5938], ["Si", 0.1748, 0.3287, 0.5973], ["Si", 0.3325, 0.6693, 0.6002], ["Si", 0.3276, 0.1601, 0.5955], ["Si", 0.5071, 0.5028, 0.5976], ["Si", 0.6641, 0.8351, 0.5944], ["Si", 0.5003, 0.0012, 0.5957], ["Si", 0.6574, 0.3309, 0.598], ["Si", 0.8421, 0.6684, 0.5978], ["Si", 0.8386, 0.1706, 0.5969], ["C", 0.1598, 0.661, 0.5869], ["C", 0.3335, 0.9976, 0.5826], ["C", 0.1628, 0.1613, 0.5817], ["C", 0.3373, 0.5039, 0.5855], ["C", 0.4961, 0.831, 0.5829], ["C", 0.4943, 0.3313, 0.5828], ["C", 0.6725, 0.671, 0.5842], ["C", 0.83, 0.0006, 0.5818], ["C", 0.6686, 0.1693, 0.5841], ["C", 0.827, 0.4963, 0.5836], ["C", 0.0004, 0.8322, 0.5816], ["C", 0.0065, 0.3335, 0.5837], ["Si", 0.1649, 0.6646, 0.5435], ["Si", 0.3332, 0.9995, 0.5418], ["Si", 0.1659, 0.1658, 0.5414], ["Si", 0.334, 0.5011, 0.5431], ["Si", 0.4985, 0.832, 0.5419], ["Si", 0.4989, 0.333, 0.5421], ["Si", 0.6683, 0.6674, 0.5424], ["Si", 0.8325, 0.0004, 0.5413], ["Si", 0.6673, 0.1678, 0.5425], ["Si", 0.832, 0.4993, 0.5425], ["Si", 1.0, 0.8327, 0.5414], ["Si", 0.0016, 0.3337, 0.5425], ["C", 0.1667, 0.5, 0.5284], ["C", 0.3333, 0.8333, 0.5284], ["C", 0.1667, 1.0, 0.5284], ["C", 0.3333, 0.3333, 0.5284], ["C", 0.5, 0.6667, 0.5284], ["C", 0.5, 0.1667, 0.5284], ["C", 0.6667, 0.5, 0.5284], ["C", 0.8333, 0.8333, 0.5284], ["C", 0.6667, 1.0, 0.5284], ["C", 0.8333, 0.3333, 0.5284], ["C", 0.0, 0.6667, 0.5284], ["C", 0.0, 0.1667, 0.5284], ["Si", 0.1667, 0.5, 0.4872], ["Si", 0.3333, 0.8333, 0.4872], ["Si", 0.1667, 1.0, 0.4872], ["Si", 0.3333, 0.3333, 0.4872], ["Si", 0.5, 0.6667, 0.4872], ["Si", 0.5, 0.1667, 0.4872], ["Si", 0.6667, 0.5, 0.4872], ["Si", 0.8333, 0.8333, 0.4872], ["Si", 0.6667, 1.0, 0.4872], ["Si", 0.8333, 0.3333, 0.4872], ["Si", 0.0, 0.6667, 0.4872], ["Si", 0.0, 0.1667, 0.4872], ["C", 0.1667, 0.6667, 0.4734], ["C", 0.3333, 0.0, 0.4734], ["C", 0.1667, 0.1667, 0.4734], ["C", 0.3333, 0.5, 0.4734], ["C", 0.5, 0.8333, 0.4734], ["C", 0.5, 0.3333, 0.4734], ["C", 0.6667, 0.6667, 0.4734], ["C", 0.8333, 0.0, 0.4734], ["C", 0.6667, 0.1667, 0.4734], ["C", 0.8333, 0.5, 0.4734], ["C", 0.0, 0.8333, 0.4734], ["C", 0.0, 0.3333, 0.4734], ["Si", 0.1667, 0.6667, 0.4323], ["Si", 0.3333, 0.0, 0.4323], ["Si", 0.1667, 0.1667, 0.4323], ["Si", 0.3333, 0.5, 0.4323], ["Si", 0.5, 0.8333, 0.4323], ["Si", 0.5, 0.3333, 0.4323], ["Si", 0.6667, 0.6667, 0.4323], ["Si", 0.8333, 0.0, 0.4323], ["Si", 0.6667, 0.1667, 0.4323], ["Si", 0.8333, 0.5, 0.4323], ["Si", 0.0, 0.8333, 0.4323], ["Si", 0.0, 0.3333, 0.4323], ["C", 1.0, 0.5, 0.4188], ["C", 0.1667, 0.8333, 0.4188], ["C", 0.0, 0.0, 0.4188], ["C", 0.1667, 0.3333, 0.4188], ["C", 0.3333, 0.6667, 0.4188], ["C", 0.3333, 0.1667, 0.4188], ["C", 0.5, 0.5, 0.4188], ["C", 0.6667, 0.8333, 0.4188], ["C", 0.5, 1.0, 0.4188], ["C", 0.6667, 0.3333, 0.4188], ["C", 0.8333, 0.6667, 0.4188], ["C", 0.8333, 0.1667, 0.4188], ["Si", 1.0, 0.5, 0.3775], ["Si", 0.1667, 0.8333, 0.3775], ["Si", 0.0, 0.0, 0.3775], ["Si", 0.1667, 0.3333, 0.3775], ["Si", 0.3333, 0.6667, 0.3775], ["Si", 0.3333, 0.1667, 0.3775], ["Si", 0.5, 0.5, 0.3775], ["Si", 0.6667, 0.8333, 0.3775], ["Si", 0.5, 1.0, 0.3775], ["Si", 0.6667, 0.3333, 0.3775], ["Si", 0.8333, 0.6667, 0.3775], ["Si", 0.8333, 0.1667, 0.3775], ["C", 0.1667, 0.6667, 0.3638], ["C", 0.3333, 0.0, 0.3638], ["C", 0.1667, 0.1667, 0.3638], ["C", 0.3333, 0.5, 0.3638], ["C", 0.5, 0.8333, 0.3638], ["C", 0.5, 0.3333, 0.3638], ["C", 0.6667, 0.6667, 0.3638], ["C", 0.8333, 0.0, 0.3638], ["C", 0.6667, 0.1667, 0.3638], ["C", 0.8333, 0.5, 0.3638], ["C", 0.0, 0.8333, 0.3638], ["C", 0.0, 0.3333, 0.3638], ["H", 0.1667, 0.6667, 0.3405], ["H", 0.3333, 0.0, 0.3405], ["H", 0.1667, 0.1667, 0.3405], ["H", 0.3333, 0.5, 0.3405], ["H", 0.5, 0.8333, 0.3405], ["H", 0.5, 0.3333, 0.3405], ["H", 0.6667, 0.6667, 0.3405], ["H", 0.8333, 0.0, 0.3405], ["H", 0.6667, 0.1667, 0.3405], ["H", 0.8333, 0.5, 0.3405], ["H", 0.0, 0.8333, 0.3405], ["H", 0.0, 0.3333, 0.3405], ["Si", 0.0032, 0.5013, 0.0022], ["Si", 0.1661, 0.826, 0.9992], ["Si", 0.9981, 0.9934, 0.9991], ["Si", 0.1667, 0.3364, 0.9981], ["Si", 0.3367, 0.6678, 0.0025], ["Si", 0.3307, 0.1748, 0.9965], ["Si", 0.5027, 0.5034, 0.0014], ["Si", 0.6656, 0.8326, 0.0026], ["Si", 0.5051, 0.0056, 0.9988], ["Si", 0.6689, 0.3378, 0.0002], ["Si", 0.8348, 0.6666, 0.9987], ["Si", 0.8315, 0.1666, 0.0], ["C", 0.1695, 0.6662, 0.0154], ["C", 0.3331, 0.0033, 0.0096], ["C", 0.1631, 0.1665, 0.0116], ["C", 0.3333, 0.498, 0.0147], ["C", 0.5007, 0.8381, 0.0146], ["C", 0.4989, 0.3336, 0.0128], ["C", 0.6701, 0.6675, 0.0148], ["C", 0.8347, 0.0004, 0.0131], ["C", 0.6677, 0.17, 0.0139], ["C", 0.8364, 0.5024, 0.0137], ["C", 0.0018, 0.8313, 0.0134], ["C", 1.0, 0.3322, 0.0132], ["Si", 0.1672, 0.6667, 0.0556], ["Si", 0.3332, 0.001, 0.0534], ["Si", 0.1661, 0.1669, 0.0539], ["Si", 0.3328, 0.4987, 0.0552], ["Si", 0.4997, 0.8345, 0.0553], ["Si", 0.4991, 0.3328, 0.0544], ["Si", 0.6678, 0.6666, 0.0553], ["Si", 0.8339, 0.0001, 0.0547], ["Si", 0.6667, 0.1672, 0.0548], ["Si", 0.834, 0.5009, 0.0548], ["Si", 1.0, 0.8324, 0.0545], ["Si", 0.0002, 0.3327, 0.0547], ["C", 0.1667, 0.5, 0.0684], ["C", 0.3333, 0.8333, 0.0684], ["C", 0.1667, 1.0, 0.0684], ["C", 0.3333, 0.3333, 0.0684], ["C", 0.5, 0.6667, 0.0684], ["C", 0.5, 0.1667, 0.0684], ["C", 0.6667, 0.5, 0.0684], ["C", 0.8333, 0.8333, 0.0684], ["C", 0.6667, 1.0, 0.0684], ["C", 0.8333, 0.3333, 0.0684], ["C", 0.0, 0.6667, 0.0684], ["C", 0.0, 0.1667, 0.0684], ["Si", 0.1667, 0.5, 0.1097], ["Si", 0.3333, 0.8333, 0.1097], ["Si", 0.1667, 1.0, 0.1097], ["Si", 0.3333, 0.3333, 0.1097], ["Si", 0.5, 0.6667, 0.1097], ["Si", 0.5, 0.1667, 0.1097], ["Si", 0.6667, 0.5, 0.1097], ["Si", 0.8333, 0.8333, 0.1097], ["Si", 0.6667, 1.0, 0.1097], ["Si", 0.8333, 0.3333, 0.1097], ["Si", 0.0, 0.6667, 0.1097], ["Si", 0.0, 0.1667, 0.1097], ["C", 0.1667, 0.6667, 0.1234], ["C", 0.3333, 0.0, 0.1234], ["C", 0.1667, 0.1667, 0.1234], ["C", 0.3333, 0.5, 0.1234], ["C", 0.5, 0.8333, 0.1234], ["C", 0.5, 0.3333, 0.1234], ["C", 0.6667, 0.6667, 0.1234], ["C", 0.8333, 0.0, 0.1234], ["C", 0.6667, 0.1667, 0.1234], ["C", 0.8333, 0.5, 0.1234], ["C", 0.0, 0.8333, 0.1234], ["C", 0.0, 0.3333, 0.1234], ["Si", 0.1667, 0.6667, 0.1645], ["Si", 0.3333, 0.0, 0.1645], ["Si", 0.1667, 0.1667, 0.1645], ["Si", 0.3333, 0.5, 0.1645], ["Si", 0.5, 0.8333, 0.1645], ["Si", 0.5, 0.3333, 0.1645], ["Si", 0.6667, 0.6667, 0.1645], ["Si", 0.8333, 0.0, 0.1645], ["Si", 0.6667, 0.1667, 0.1645], ["Si", 0.8333, 0.5, 0.1645], ["Si", 0.0, 0.8333, 0.1645], ["Si", 0.0, 0.3333, 0.1645], ["C", 1.0, 0.5, 0.1781], ["C", 0.1667, 0.8333, 0.1781], ["C", 0.0, 0.0, 0.1781], ["C", 0.1667, 0.3333, 0.1781], ["C", 0.3333, 0.6667, 0.1781], ["C", 0.3333, 0.1667, 0.1781], ["C", 0.5, 0.5, 0.1781], ["C", 0.6667, 0.8333, 0.1781], ["C", 0.5, 1.0, 0.1781], ["C", 0.6667, 0.3333, 0.1781], ["C", 0.8333, 0.6667, 0.1781], ["C", 0.8333, 0.1667, 0.1781], ["Si", 1.0, 0.5, 0.2194], ["Si", 0.1667, 0.8333, 0.2194], ["Si", 0.0, 0.0, 0.2194], ["Si", 0.1667, 0.3333, 0.2194], ["Si", 0.3333, 0.6667, 0.2194], ["Si", 0.3333, 0.1667, 0.2194], ["Si", 0.5, 0.5, 0.2194], ["Si", 0.6667, 0.8333, 0.2194], ["Si", 0.5, 1.0, 0.2194], ["Si", 0.6667, 0.3333, 0.2194], ["Si", 0.8333, 0.6667, 0.2194], ["Si", 0.8333, 0.1667, 0.2194], ["C", 0.1667, 0.6667, 0.2331], ["C", 0.3333, 0.0, 0.2331], ["C", 0.1667, 0.1667, 0.2331], ["C", 0.3333, 0.5, 0.2331], ["C", 0.5, 0.8333, 0.2331], ["C", 0.5, 0.3333, 0.2331], ["C", 0.6667, 0.6667, 0.2331], ["C", 0.8333, 0.0, 0.2331], ["C", 0.6667, 0.1667, 0.2331], ["C", 0.8333, 0.5, 0.2331], ["C", 0.0, 0.8333, 0.2331], ["C", 0.0, 0.3333, 0.2331], ["H", 0.1667, 0.6667, 0.2564], ["H", 0.3333, 0.0, 0.2564], ["H", 0.1667, 0.1667, 0.2564], ["H", 0.3333, 0.5, 0.2564], ["H", 0.5, 0.8333, 0.2564], ["H", 0.5, 0.3333, 0.2564], ["H", 0.6667, 0.6667, 0.2564], ["H", 0.8333, 0.0, 0.2564], ["H", 0.6667, 0.1667, 0.2564], ["H", 0.8333, 0.5, 0.2564], ["H", 0.0, 0.8333, 0.2564], ["H", 0.0, 0.3333, 0.2564], ["O", 0.081, 0.8119, 0.8232], ["O", 0.9209, 0.4251, 0.6322], ["Si", 0.4114, 0.4091, 0.7462], ["O", 0.6762, 0.9834, 0.92], ["N", 0.0042, 0.8345, 0.6844], ["Si", 0.4322, 0.1798, 0.8487], ["Si", 0.4454, 0.3528, 0.8054], ["O", 0.5148, 0.6901, 0.8322], ["O", 0.1407, 0.1366, 0.6773], ["O", 0.3373, 0.026, 0.834], ["Si", 0.9273, 0.83, 0.9408], ["N", 0.5642, 0.9314, 0.6841], ["O", 0.8193, 0.8405, 0.9183], ["O", 0.5938, 0.3888, 0.9091], ["Si", 0.8394, 0.0003, 0.6442], ["Si", 0.2509, 0.8641, 0.8197], ["Al", 0.8325, 0.9143, 0.7992], ["Si", 0.5752, 0.413, 0.6551], ["O", 0.8182, 0.161, 0.9644], ["O", 0.2065, 0.3114, 0.6316], ["N", 0.3535, 0.7009, 0.6393], ["O", 0.6416, 0.8127, 0.9675], ["N", 0.2899, 0.8549, 0.7843], ["O", 0.3194, 0.2092, 0.9613], ["O", 0.246, 0.2783, 0.7524], ["O", 0.3481, 0.2559, 0.8721], ["Si", 0.5028, 0.6697, 0.9532], ["N", 0.8495, 0.2382, 0.6911], ["Si", 0.6528, 0.7171, 0.8508], ["O", 0.9206, 0.2772, 0.7596], ["O", 0.5266, 0.3842, 0.7295], ["N", 0.7379, 0.0329, 0.7923], ["Si", 0.7449, 0.0487, 0.6966], ["O", 0.8202, 0.4146, 0.7285], ["Si", 0.2284, 0.9103, 0.7547], ["O", 0.96, 0.9713, 0.6291], ["O", 0.5333, 0.6972, 0.9192], ["O", 0.5026, 0.9915, 0.6311], ["O", 0.6656, 0.8686, 0.6323], ["O", 0.6971, 0.2242, 0.9211], ["O", 0.0826, 0.4166, 0.7178], ["Si", 0.934, 0.3175, 0.6578], ["O", 0.0307, 0.5099, 0.966], ["Si", 0.0739, 0.3702, 0.8469], ["Si", 0.2499, 0.2776, 0.938], ["Si", 0.1717, 0.157, 0.7783], ["N", 0.5403, 0.3234, 0.8287], ["O", 0.9731, 0.3014, 0.8183], ["N", 0.065, 0.978, 0.8662], ["O", 0.9871, 0.9662, 0.7255], ["Si", 0.3487, 0.7455, 0.7706], ["O", 0.9053, 0.5375, 0.9168], ["O", 0.5119, 0.5289, 0.9656], ["Si", 0.6779, 0.8445, 0.9079], ["Si", 0.6784, 0.0961, 0.9428], ["O", 0.1124, 0.4323, 0.6626], ["O", 0.3351, 0.6247, 0.7931], ["O", 0.0796, 0.2498, 0.868], ["Si", 0.4688, 0.415, 0.8896], ["O", 0.0457, 0.8113, 0.9215], ["O", 0.8783, 0.6755, 0.6328], ["O", 0.3744, 0.5216, 0.7294], ["O", 0.9344, 0.671, 0.8675], ["Si", 0.6749, 0.9274, 0.761], ["Si", 0.1313, 0.1375, 0.879], ["Al", 0.4355, 0.868, 0.7156], ["Si", 0.9756, 0.8227, 0.8481], ["O", 0.166, 0.6159, 0.9227], ["N", 0.3439, 0.655, 0.965], ["N", 0.4982, 0.8336, 0.7502], ["O", 0.5119, 0.1474, 0.8762], ["O", 0.3043, 0.1378, 0.6304], ["N", 0.8629, 0.1639, 0.6343], ["O", 0.6943, 0.4822, 0.6792], ["Si", 0.0035, 0.9922, 0.6907], ["O", 0.0662, 0.7869, 0.7448], ["O", 0.2222, 0.0437, 0.7691], ["O", 0.1462, 0.1559, 0.9149], ["O", 0.6236, 0.3217, 0.6328], ["O", 0.7673, 0.3794, 0.8721], ["O", 0.9897, 0.967, 0.9636], ["Si", 0.2396, 0.5463, 0.7244], ["O", 0.3301, 0.9421, 0.7261], ["O", 0.0304, 0.4725, 0.867], ["O", 0.5452, 0.5163, 0.6322], ["N", 0.8445, 0.9824, 0.6796], ["Si", 0.1821, 0.5253, 0.9501], ["N", 0.8118, 0.7882, 0.8321], ["Si", 0.0632, 0.6807, 0.9363], ["O", 0.5326, 0.0233, 0.9632], ["Si", 0.9101, 0.3333, 0.7268], ["O", 0.7971, 0.6629, 0.7259], ["O", 0.2202, 0.645, 0.7477], ["O", 0.6763, 0.3561, 0.9654], ["Si", 0.209, 0.6084, 0.6644], ["O", 0.7375, 0.8193, 0.768], ["O", 0.3664, 0.4103, 0.9163], ["Si", 0.6429, 0.2729, 0.8934], ["Si", 0.0224, 0.7544, 0.6547], ["O", 0.2455, 0.4844, 0.8412], ["O", 0.3011, 0.7612, 0.8376], ["O", 0.4137, 0.3248, 0.6699], ["Si", 0.5089, 0.8671, 0.6502], ["O", 0.5729, 0.5585, 0.8714], ["N", 0.1728, 0.3594, 0.9588], ["O", 0.1536, 0.8548, 0.6318], ["O", 0.0845, 0.6514, 0.666], ["Al", 0.707, 0.4805, 0.7174], ["Si", 0.9053, 0.1831, 0.7894], ["Si", 0.9204, 0.5236, 0.8784], ["O", 0.7421, 0.032, 0.7311], ["Al", 0.7429, 0.4893, 0.9393], ["O", 0.6714, 0.8422, 0.8737], ["Si", 0.2629, 0.2273, 0.6534], ["Si", 0.9541, 0.7948, 0.7226], ["N", 0.841, 0.6655, 0.9604], ["Si", 0.3476, 0.6434, 0.8276], ["O", 0.1556, 0.7867, 0.9648], ["O", 0.2743, 0.2461, 0.8071], ["O", 0.2992, 0.663, 0.6957], ["O", 0.488, 0.4634, 0.7793], ["N", 0.0022, 0.0917, 0.7891]]}, "definitions": "The barrier for holes is the channel's valence edge less the insulator's, and that for electrons is the insulator's conduction edge less the channel's. By our own rule, the glass's valence edge passes over one filled level for every 20 anions, which in oxides usually puts it 0.2 to 0.7 eV under the highest, and with nitrogen can put it further. Its conduction edge passes over up to as many empty levels that are spread over fewer than ten atoms.", "run_times": ["r²SCAN and HSE06 on the channel's crystal (8 atoms): 8 s on 16 vCPUs (Intel Xeon).", "melt, quench and vibrations of the glass with PET-MAD, 6 runs (119 atoms): 1,418 to 2,712 s each on 4 vCPUs (AMD EPYC, Intel Xeon).", "r²SCAN relaxation of the glass in the DFT code, 6 runs (119 atoms): 96 to 355 s each on 16 vCPUs (AMD EPYC, Intel Xeon).", "levels of the glass in the DFT code, once with HSE06 and twice with dielectric-dependent PBE0, 6 runs (119 atoms): 161 to 348 s each on 16 vCPUs (AMD EPYC, Intel Xeon).", "melt and quench of the insulator on the channel with PET-MAD, 10 runs (290 atoms): 1,422 to 2,674 s each on 16 vCPUs (AMD EPYC).", "r²SCAN relaxation of the stack in the DFT code, 10 runs (386 atoms): 155 to 430 s each on 16 vCPUs (Intel Xeon)."]}